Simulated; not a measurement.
{"material": "amorphous Mg₀.₇B₀.₃O₀.₉₉N₀.₁₁ on GaN", "family": "amorphous insulators on GaN and silicon carbide", "design": {"channel": "GaN", "host": "Mg", "guest": "B", "share": 0.3, "nitrogen": 0.1}, "what": "one periodic stack of amorphous Mg₀.₇B₀.₃O₀.₉₉N₀.₁₁ and GaN(0001), with two interfaces", "formula": "Ga120Mg47B20H18N128O74", "method": "Quenched from the melt with the learned potential PET-MAD, and partly relaxed in r²SCAN with the channel's inner planes held. The barriers use this stack's line-up, HSE06 edges for the channel, and dielectric-dependent PBE0 edges for the vibrating glass. The channel is two mirrored halves, whose backs are capped with hydrogen and face each other across a gap.", "check_against_measurements": {"summary": "Barriers for holes were compared with 18 photoemission values from three groups, mostly of simple oxides on GaN. A change of insulator within one group's values was 0.63 eV off, against 1.03 eV for predicting no change, but among the metal oxides alone it was hardly better than predicting no change. Barriers for electrons failed the same check (1.6 eV off, no better than no change), and oxynitrides, the interface's own dipole and the other properties are unchecked.", "properties": {"barrier for holes": {"bar": "missed, with an error in a change of 0.63 eV, where 0.5 was allowed and predicting no change gives 1.03", "least_change_taken_as_resolved": "0.65 eV"}}, "failed": {"barrier for electrons": "an error in a change of 1.63 eV, against a bar of 0.50 and 1.60 for predicting no change"}}, "known_limit": "Against 12 measured cases on GaN and SiC, ten of this method's conduction edges were within about 0.8 eV, as often high as low. MgO's was about 3 eV too low, and that of an oxide of Al and Ti 1.5 eV too high. So a change in the barrier for electrons between insulators was no better than predicting none.", "caveats": ["By our own rule, a cell is partly crystallised if its cations' strongest Bragg peak is over half a perfect crystal's. Glassy ones have 0.15 to 0.4 of it, and some lie between.", "The hybrid's gaps of these glasses can miss those of real films by about 2 eV either way. Silica's is 9.9 eV against a measured 8.9 (Afanas'ev and Stesmans, 2000), and MgO's barriers on GaN are 2.3 eV for holes and 0.1 for electrons, against a measured 1.2 and 2.8 (Supardan and colleagues, 2019)."], "why_null": "On GaN, this method put the conduction edge about 3 eV too low for MgO, and 1.5 eV too high for an oxide of Al and Ti, so it gives no barrier for electrons for insulators like those.", "against_photoemission": "This very pair wasn't compared. In the check's MgO on GaN, the insulator's conduction edge over the channel's valence edge is 2.91 eV below one group's measured value, and the barrier for holes is 1.12 eV above one group's measured value. Nitrogen moves the valence edge, and this design may miss by another amount.", "quench_ps": 14.1, "partly_crystallised": false, "strongest_bragg_peak_of_the_cations": 0.247, "barriers_ev": {"electrons": null, "holes": 1.06}, "r2scan_gap_at_one_k_point_ev": 1.473, "largest_force_left_ev_angstrom": 0.115, "structure_from_learned_potential": {"lattice_angstrom": [[9.567, 5.524, 0.0], [-9.567, 5.524, 0.0], [0.0, 0.0, 47.094]], "sites_fractional": [["Ga", 0.001, 0.5028, 0.5935], ["Ga", 0.1702, 0.8356, 0.5922], ["Ga", 0.0013, 0.9977, 0.5967], ["Ga", 0.1705, 0.3355, 0.5935], ["Ga", 0.3357, 0.6678, 0.5954], ["Ga", 0.3369, 0.1619, 0.5937], ["Ga", 0.5009, 0.4974, 0.6019], ["Ga", 0.6671, 0.8312, 0.5954], ["Ga", 0.5064, 0.0017, 0.5965], ["Ga", 0.6697, 0.3349, 0.5976], ["Ga", 0.8339, 0.6656, 0.5969], ["Ga", 0.8361, 0.1659, 0.5942], ["N", 0.1698, 0.6685, 0.5812], ["N", 0.3397, 0.9992, 0.5809], ["N", 0.1688, 0.1643, 0.5825], ["N", 0.3394, 0.5022, 0.5827], ["N", 0.5022, 0.8341, 0.582], ["N", 0.5015, 0.3332, 0.5838], ["N", 0.6657, 0.6625, 0.5834], ["N", 0.8362, 0.998, 0.582], ["N", 0.6698, 0.1694, 0.5823], ["N", 0.8324, 0.5003, 0.582], ["N", 0.0003, 0.8325, 0.5822], ["N", 0.0023, 0.3347, 0.5812], ["Ga", 0.1675, 0.6665, 0.5399], ["Ga", 0.3351, 0.0003, 0.5398], ["Ga", 0.1665, 0.1658, 0.5406], ["Ga", 0.3358, 0.5009, 0.5412], ["Ga", 0.5004, 0.8337, 0.5407], ["Ga", 0.5011, 0.335, 0.5416], ["Ga", 0.6657, 0.6651, 0.5417], ["Ga", 0.8335, 0.9993, 0.5406], ["Ga", 0.6666, 0.1674, 0.5409], ["Ga", 0.8324, 0.4999, 0.5407], ["Ga", 0.9988, 0.8328, 0.5406], ["Ga", 0.0001, 0.3334, 0.54], ["N", 0.0, 0.5, 0.527], ["N", 0.1667, 0.8333, 0.527], ["N", 0.0, 0.0, 0.527], ["N", 0.1667, 0.3333, 0.527], ["N", 0.3333, 0.6667, 0.527], ["N", 0.3333, 0.1667, 0.527], ["N", 0.5, 0.5, 0.527], ["N", 0.6667, 0.8333, 0.527], ["N", 0.5, 0.0, 0.527], ["N", 0.6667, 0.3333, 0.527], ["N", 0.8333, 0.6667, 0.527], ["N", 0.8333, 0.1667, 0.527], ["Ga", 0.0, 0.5, 0.4855], ["Ga", 0.1667, 0.8333, 0.4855], ["Ga", 0.0, 0.0, 0.4855], ["Ga", 0.1667, 0.3333, 0.4855], ["Ga", 0.3333, 0.6667, 0.4855], ["Ga", 0.3333, 0.1667, 0.4855], ["Ga", 0.5, 0.5, 0.4855], ["Ga", 0.6667, 0.8333, 0.4855], ["Ga", 0.5, 0.0, 0.4855], ["Ga", 0.6667, 0.3333, 0.4855], ["Ga", 0.8333, 0.6667, 0.4855], ["Ga", 0.8333, 0.1667, 0.4855], ["N", 0.1667, 0.6667, 0.4719], ["N", 0.3333, 1.0, 0.4719], ["N", 0.1667, 0.1667, 0.4719], ["N", 0.3333, 0.5, 0.4719], ["N", 0.5, 0.8333, 0.4719], ["N", 0.5, 0.3333, 0.4719], ["N", 0.6667, 0.6667, 0.4719], ["N", 0.8333, 1.0, 0.4719], ["N", 0.6667, 0.1667, 0.4719], ["N", 0.8333, 0.5, 0.4719], ["N", 0.0, 0.8333, 0.4719], ["N", 1.0, 0.3333, 0.4719], ["Ga", 0.1667, 0.6667, 0.4303], ["Ga", 0.3333, 1.0, 0.4303], ["Ga", 0.1667, 0.1667, 0.4303], ["Ga", 0.3333, 0.5, 0.4303], ["Ga", 0.5, 0.8333, 0.4303], ["Ga", 0.5, 0.3333, 0.4303], ["Ga", 0.6667, 0.6667, 0.4303], ["Ga", 0.8333, 1.0, 0.4303], ["Ga", 0.6667, 0.1667, 0.4303], ["Ga", 0.8333, 0.5, 0.4303], ["Ga", 0.0, 0.8333, 0.4303], ["Ga", 1.0, 0.3333, 0.4303], ["N", 0.0, 0.5, 0.4167], ["N", 0.1667, 0.8333, 0.4167], ["N", 0.0, 0.0, 0.4167], ["N", 0.1667, 0.3333, 0.4167], ["N", 0.3333, 0.6667, 0.4167], ["N", 0.3333, 0.1667, 0.4167], ["N", 0.5, 0.5, 0.4167], ["N", 0.6667, 0.8333, 0.4167], ["N", 0.5, 0.0, 0.4167], ["N", 0.6667, 0.3333, 0.4167], ["N", 0.8333, 0.6667, 0.4167], ["N", 0.8333, 0.1667, 0.4167], ["Ga", 0.0, 0.5, 0.3752], ["Ga", 0.1667, 0.8333, 0.3752], ["Ga", 0.0, 0.0, 0.3752], ["Ga", 0.1667, 0.3333, 0.3752], ["Ga", 0.3333, 0.6667, 0.3752], ["Ga", 0.3333, 0.1667, 0.3752], ["Ga", 0.5, 0.5, 0.3752], ["Ga", 0.6667, 0.8333, 0.3752], ["Ga", 0.5, 0.0, 0.3752], ["Ga", 0.6667, 0.3333, 0.3752], ["Ga", 0.8333, 0.6667, 0.3752], ["Ga", 0.8333, 0.1667, 0.3752], ["N", 0.1667, 0.6667, 0.3616], ["N", 0.3333, 1.0, 0.3616], ["N", 0.1667, 0.1667, 0.3616], ["N", 0.3333, 0.5, 0.3616], ["N", 0.5, 0.8333, 0.3616], ["N", 0.5, 0.3333, 0.3616], ["N", 0.6667, 0.6667, 0.3616], ["N", 0.8333, 1.0, 0.3616], ["N", 0.6667, 0.1667, 0.3616], ["N", 0.8333, 0.5, 0.3616], ["N", 0.0, 0.8333, 0.3616], ["N", 1.0, 0.3333, 0.3616], ["H", 0.3333, 1.0, 0.3399], ["H", 0.1667, 0.1667, 0.3399], ["H", 0.3333, 0.5, 0.3399], ["H", 0.5, 0.8333, 0.3399], ["H", 0.6667, 0.6667, 0.3399], ["H", 0.6667, 0.1667, 0.3399], ["H", 0.8333, 0.5, 0.3399], ["H", 0.0, 0.8333, 0.3399], ["H", 1.0, 0.3333, 0.3399], ["Ga", 0.9992, 0.5066, 0.0004], ["Ga", 0.1635, 0.8345, 0.9989], ["Ga", 0.9988, 0.0016, 0.0026], ["Ga", 0.1673, 0.3359, 0.0017], ["Ga", 0.3277, 0.6655, 0.0004], ["Ga", 0.3358, 0.1708, 0.9986], ["Ga", 0.5044, 0.5051, 0.0007], ["Ga", 0.6581, 0.8359, 0.999], ["Ga", 0.5018, 0.0, 0.0017], ["Ga", 0.6733, 0.3366, 0.9972], ["Ga", 0.8248, 0.6701, 0.9995], ["Ga", 0.8365, 0.1698, 0.9999], ["N", 0.165, 0.6714, 0.0142], ["N", 0.3337, 0.0033, 0.0123], ["N", 0.1686, 0.1683, 0.0134], ["N", 0.3345, 0.4983, 0.0137], ["N", 0.4935, 0.8319, 0.0147], ["N", 0.5037, 0.3354, 0.012], ["N", 0.6621, 0.673, 0.0145], ["N", 0.8308, 0.0006, 0.0135], ["N", 0.6702, 0.1692, 0.0131], ["N", 0.8301, 0.504, 0.0133], ["N", 0.9959, 0.8342, 0.0137], ["N", 0.0014, 0.3381, 0.0137], ["Ga", 0.1666, 0.6675, 0.0552], ["Ga", 0.3329, 0.0, 0.0546], ["Ga", 0.1677, 0.167, 0.0555], ["Ga", 0.3341, 0.5002, 0.0554], ["Ga", 0.4994, 0.8327, 0.0555], ["Ga", 0.5012, 0.3335, 0.0543], ["Ga", 0.6665, 0.6679, 0.0554], ["Ga", 0.8321, 0.9996, 0.0552], ["Ga", 0.6676, 0.1678, 0.0549], ["Ga", 0.8325, 0.5003, 0.0547], ["Ga", 0.9994, 0.8325, 0.0552], ["Ga", 1.0, 0.3342, 0.0553], ["N", 0.0, 0.5, 0.0687], ["N", 0.1667, 0.8333, 0.0687], ["N", 0.0, 0.0, 0.0687], ["N", 0.1667, 0.3333, 0.0687], ["N", 0.3333, 0.6667, 0.0687], ["N", 0.3333, 0.1667, 0.0687], ["N", 0.5, 0.5, 0.0687], ["N", 0.6667, 0.8333, 0.0687], ["N", 0.5, 0.0, 0.0687], ["N", 0.6667, 0.3333, 0.0687], ["N", 0.8333, 0.6667, 0.0687], ["N", 0.8333, 0.1667, 0.0687], ["Ga", 0.0, 0.5, 0.1103], ["Ga", 0.1667, 0.8333, 0.1103], ["Ga", 0.0, 0.0, 0.1103], ["Ga", 0.1667, 0.3333, 0.1103], ["Ga", 0.3333, 0.6667, 0.1103], ["Ga", 0.3333, 0.1667, 0.1103], ["Ga", 0.5, 0.5, 0.1103], ["Ga", 0.6667, 0.8333, 0.1103], ["Ga", 0.5, 0.0, 0.1103], ["Ga", 0.6667, 0.3333, 0.1103], ["Ga", 0.8333, 0.6667, 0.1103], ["Ga", 0.8333, 0.1667, 0.1103], ["N", 0.1667, 0.6667, 0.1239], ["N", 0.3333, 1.0, 0.1239], ["N", 0.1667, 0.1667, 0.1239], ["N", 0.3333, 0.5, 0.1239], ["N", 0.5, 0.8333, 0.1239], ["N", 0.5, 0.3333, 0.1239], ["N", 0.6667, 0.6667, 0.1239], ["N", 0.8333, 1.0, 0.1239], ["N", 0.6667, 0.1667, 0.1239], ["N", 0.8333, 0.5, 0.1239], ["N", 0.0, 0.8333, 0.1239], ["N", 1.0, 0.3333, 0.1239], ["Ga", 0.1667, 0.6667, 0.1654], ["Ga", 0.3333, 1.0, 0.1654], ["Ga", 0.1667, 0.1667, 0.1654], ["Ga", 0.3333, 0.5, 0.1654], ["Ga", 0.5, 0.8333, 0.1654], ["Ga", 0.5, 0.3333, 0.1654], ["Ga", 0.6667, 0.6667, 0.1654], ["Ga", 0.8333, 1.0, 0.1654], ["Ga", 0.6667, 0.1667, 0.1654], ["Ga", 0.8333, 0.5, 0.1654], ["Ga", 0.0, 0.8333, 0.1654], ["Ga", 1.0, 0.3333, 0.1654], ["N", 0.0, 0.5, 0.179], ["N", 0.1667, 0.8333, 0.179], ["N", 0.0, 0.0, 0.179], ["N", 0.1667, 0.3333, 0.179], ["N", 0.3333, 0.6667, 0.179], ["N", 0.3333, 0.1667, 0.179], ["N", 0.5, 0.5, 0.179], ["N", 0.6667, 0.8333, 0.179], ["N", 0.5, 0.0, 0.179], ["N", 0.6667, 0.3333, 0.179], ["N", 0.8333, 0.6667, 0.179], ["N", 0.8333, 0.1667, 0.179], ["Ga", 0.0, 0.5, 0.2206], ["Ga", 0.1667, 0.8333, 0.2206], ["Ga", 0.0, 0.0, 0.2206], ["Ga", 0.1667, 0.3333, 0.2206], ["Ga", 0.3333, 0.6667, 0.2206], ["Ga", 0.3333, 0.1667, 0.2206], ["Ga", 0.5, 0.5, 0.2206], ["Ga", 0.6667, 0.8333, 0.2206], ["Ga", 0.5, 0.0, 0.2206], ["Ga", 0.6667, 0.3333, 0.2206], ["Ga", 0.8333, 0.6667, 0.2206], ["Ga", 0.8333, 0.1667, 0.2206], ["N", 0.1667, 0.6667, 0.2342], ["N", 0.3333, 1.0, 0.2342], ["N", 0.1667, 0.1667, 0.2342], ["N", 0.3333, 0.5, 0.2342], ["N", 0.5, 0.8333, 0.2342], ["N", 0.5, 0.3333, 0.2342], ["N", 0.6667, 0.6667, 0.2342], ["N", 0.8333, 1.0, 0.2342], ["N", 0.6667, 0.1667, 0.2342], ["N", 0.8333, 0.5, 0.2342], ["N", 0.0, 0.8333, 0.2342], ["N", 1.0, 0.3333, 0.2342], ["H", 0.3333, 1.0, 0.2558], ["H", 0.1667, 0.1667, 0.2558], ["H", 0.3333, 0.5, 0.2558], ["H", 0.5, 0.8333, 0.2558], ["H", 0.6667, 0.6667, 0.2558], ["H", 0.6667, 0.1667, 0.2558], ["H", 0.8333, 0.5, 0.2558], ["H", 0.0, 0.8333, 0.2558], ["H", 1.0, 0.3333, 0.2558], ["O", 0.3142, 0.1147, 0.634], ["O", 0.5054, 0.1726, 0.6871], ["O", 0.1724, 0.2097, 0.7459], ["B", 0.9108, 0.3447, 0.8415], ["Mg", 0.8171, 0.2292, 0.7485], ["O", 0.999, 0.5172, 0.9618], ["Mg", 0.643, 0.0286, 0.8361], ["Mg", 0.8336, 0.9963, 0.6523], ["Mg", 0.6749, 0.6754, 0.6541], ["O", 0.8192, 0.8862, 0.7287], ["B", 0.9921, 0.9249, 0.891], ["O", 0.1662, 0.3323, 0.6328], ["Mg", 0.8744, 0.7805, 0.7582], ["O", 0.9056, 0.1862, 0.7808], ["Mg", 0.168, 0.0887, 0.7157], ["O", 0.6486, 0.4605, 0.8073], ["B", 0.7635, 0.5731, 0.8983], ["O", 0.1707, 0.6512, 0.7285], ["Mg", 0.8554, 0.3885, 0.9345], ["O", 0.3251, 0.5001, 0.9143], ["N", 0.5603, 0.9702, 0.8771], ["O", 0.7623, 0.9377, 0.8423], ["Mg", 0.0602, 0.5861, 0.8318], ["Mg", 0.5, 0.834, 0.6516], ["O", 0.115, 0.957, 0.9035], ["Mg", 0.3425, 0.0587, 0.7627], ["O", 0.05, 0.3925, 0.8461], ["O", 0.6806, 0.3381, 0.6372], ["Mg", 0.507, 0.5194, 0.8153], ["O", 0.7705, 0.2939, 0.785], ["O", 0.3465, 0.474, 0.851], ["O", 0.4265, 0.7162, 0.7551], ["O", 0.5007, 0.0681, 0.8182], ["O", 0.5161, 0.0058, 0.6356], ["O", 0.9838, 0.709, 0.8255], ["Mg", 0.953, 0.0078, 0.8291], ["O", 0.7553, 0.3696, 0.7284], ["B", 0.8745, 0.2367, 0.6945], ["Mg", 0.0083, 0.3477, 0.6464], ["Mg", 0.2972, 0.2786, 0.851], ["N", 0.8832, 0.5678, 0.9068], ["O", 0.868, 0.8896, 0.9043], ["O", 0.6539, 0.5534, 0.9183], ["O", 0.2556, 0.9078, 0.8294], ["O", 0.9842, 0.9097, 0.8616], ["O", 0.0077, 0.5122, 0.6324], ["Mg", 0.1919, 0.6974, 0.7694], ["N", 0.4967, 0.1499, 0.9006], ["B", 0.4523, 0.2375, 0.8857], ["O", 0.6664, 0.8356, 0.6347], ["O", 0.8787, 0.3401, 0.6773], ["Mg", 0.1072, 0.823, 0.8586], ["Mg", 0.178, 0.1754, 0.6486], ["B", 0.6666, 0.5793, 0.9475], ["O", 0.1438, 0.2979, 0.9591], ["B", 0.541, 0.8546, 0.895], ["O", 0.7854, 0.0987, 0.6872], ["Mg", 0.3204, 0.4981, 0.6532], ["O", 0.6806, 0.3165, 0.9583], ["Mg", 0.1672, 0.0088, 0.9423], ["Mg", 0.1641, 0.6683, 0.6526], ["O", 0.3517, 0.9065, 0.7836], ["B", 0.2384, 0.1789, 0.806], ["O", 0.709, 0.491, 0.6906], ["B", 0.392, 0.5799, 0.7584], ["Mg", 0.5387, 0.2631, 0.8193], ["O", 0.0996, 0.6492, 0.8742], ["O", 0.187, 0.8552, 0.6326], ["O", 0.6051, 0.882, 0.8055], ["Mg", 0.7948, 0.5664, 0.8349], ["Mg", 0.033, 0.1094, 0.7761], ["B", 0.8799, 0.873, 0.7048], ["Mg", 0.1828, 0.4794, 0.8797], ["Mg", 0.5716, 0.1934, 0.7271], ["Mg", 0.6943, 0.4141, 0.7699], ["O", 0.8927, 0.1809, 0.9609], ["Mg", 0.0795, 0.8636, 0.7986], ["O", 0.2102, 0.2248, 0.6869], ["B", 0.6712, 0.835, 0.8227], ["O", 0.1335, 0.8412, 0.9609], ["Mg", 0.9857, 0.8191, 0.6603], ["B", 0.0018, 0.5533, 0.8944], ["Mg", 0.5256, 0.9051, 0.7715], ["O", 0.4882, 0.855, 0.9224], ["O", 0.8385, 0.667, 0.6365], ["Mg", 0.3438, 0.3497, 0.9368], ["Mg", 0.3658, 0.3384, 0.7613], ["N", 0.1337, 0.194, 0.8203], ["O", 0.5654, 0.7483, 0.8891], ["Mg", 0.0989, 0.7768, 0.7186], ["O", 0.5219, 0.0005, 0.9615], ["O", 0.8291, 0.2107, 0.8276], ["Mg", 0.0362, 0.5037, 0.7034], ["N", 0.6345, 0.846, 0.9591], ["B", 0.5563, 0.9078, 0.9489], ["O", 0.0185, 0.8994, 0.7041], ["B", 0.0116, 0.1745, 0.9586], ["Mg", 0.8171, 0.8668, 0.9437], ["Mg", 0.1965, 0.4255, 0.8156], ["Mg", 0.3434, 0.6614, 0.7134], ["O", 0.3308, 0.6733, 0.6351], ["O", 0.2143, 0.0681, 0.7888], ["O", 0.1937, 0.5, 0.6831], ["O", 0.0073, 0.9988, 0.637], ["Mg", 0.46, 0.6624, 0.9383], ["O", 0.9293, 0.9153, 0.7908], ["Mg", 0.7484, 0.7911, 0.8691], ["B", 0.3768, 0.062, 0.6933], ["O", 0.339, 0.1757, 0.9579], ["B", 0.2782, 0.9843, 0.6447], ["O", 0.7635, 0.5794, 0.7403], ["O", 0.3762, 0.2885, 0.8076], ["O", 0.8453, 0.1661, 0.6333], ["O", 0.5278, 0.517, 0.9596], ["B", 0.8373, 0.2329, 0.7976], ["N", 0.0243, 0.4479, 0.9067], ["O", 0.3089, 0.6286, 0.9632], ["O", 0.7195, 0.593, 0.872], ["O", 0.9621, 0.2839, 0.7178], ["O", 0.6502, 0.7053, 0.8274], ["O", 0.0062, 0.0425, 0.9597], ["N", 0.7982, 0.6749, 0.9598], ["O", 0.8141, 0.8375, 0.6789], ["B", 0.7438, 0.4863, 0.7188], ["O", 0.3913, 0.511, 0.7829], ["O", 0.0243, 0.6631, 0.6808], ["O", 0.4628, 0.2551, 0.8572], ["O", 0.3209, 0.0319, 0.7205], ["N", 0.4974, 0.493, 0.6423], ["O", 0.4937, 0.2579, 0.7571], ["B", 0.3677, 0.9588, 0.8123], ["O", 0.3905, 0.3043, 0.8991], ["O", 0.1603, 0.569, 0.8], ["Mg", 0.6659, 0.9332, 0.7136], ["Mg", 0.5075, 0.1624, 0.9441], ["O", 0.2889, 0.9671, 0.6734], ["O", 0.5019, 0.8033, 0.6917], ["Mg", 0.8509, 0.5096, 0.6574], ["Mg", 0.5469, 0.358, 0.6632], ["O", 0.6296, 0.054, 0.7409], ["Mg", 0.9771, 0.6738, 0.9445], ["Mg", 0.1529, 0.4922, 0.9407], ["Mg", 0.4772, 0.5289, 0.8855], ["O", 0.0668, 0.7932, 0.7594], ["Mg", 0.6811, 0.1707, 0.6532], ["B", 0.5248, 0.0587, 0.8884], ["O", 0.8554, 0.4269, 0.8441], ["Mg", 0.1808, 0.3431, 0.7139], ["O", 0.3512, 0.4971, 0.7339]]}, "structure_after_r2scan": {"lattice_angstrom": [[9.567, 5.524, 0.0], [-9.567, 5.524, 0.0], [0.0, 0.0, 47.094]], "sites_fractional": [["Ga", 0.9991, 0.5, 0.5938], ["Ga", 0.1686, 0.833, 0.5925], ["Ga", 0.9992, 0.995, 0.5968], ["Ga", 0.1688, 0.333, 0.5937], ["Ga", 0.3333, 0.6653, 0.5954], ["Ga", 0.3349, 0.1594, 0.5939], ["Ga", 0.4986, 0.4947, 0.6019], ["Ga", 0.6649, 0.8288, 0.5954], ["Ga", 0.5048, 0.9997, 0.5965], ["Ga", 0.6679, 0.3325, 0.5975], ["Ga", 0.8322, 0.6633, 0.597], ["Ga", 0.8355, 0.1641, 0.5944], ["N", 0.1676, 0.666, 0.5813], ["N", 0.338, 0.997, 0.5809], ["N", 0.1671, 0.1619, 0.5825], ["N", 0.3372, 0.5, 0.5827], ["N", 0.5001, 0.8319, 0.582], ["N", 0.4996, 0.3304, 0.5838], ["N", 0.6644, 0.6607, 0.5834], ["N", 0.8346, 0.9958, 0.5821], ["N", 0.669, 0.1673, 0.5824], ["N", 0.8311, 0.4982, 0.5821], ["N", 0.9992, 0.8305, 0.5823], ["N", 0.0012, 0.3328, 0.5812], ["Ga", 0.1673, 0.6664, 0.5401], ["Ga", 0.335, 0.0, 0.5399], ["Ga", 0.1663, 0.1656, 0.5407], ["Ga", 0.3356, 0.5007, 0.5413], ["Ga", 0.5002, 0.8335, 0.5408], ["Ga", 0.5009, 0.3347, 0.5417], ["Ga", 0.6657, 0.665, 0.5418], ["Ga", 0.8334, 0.9991, 0.5408], ["Ga", 0.6666, 0.1673, 0.541], ["Ga", 0.8323, 0.4998, 0.5408], ["Ga", 0.9987, 0.8327, 0.5407], ["Ga", 1.0, 0.3333, 0.5402], ["N", 0.0, 0.5, 0.527], ["N", 0.1667, 0.8333, 0.527], ["N", 0.0, 0.0, 0.527], ["N", 0.1667, 0.3333, 0.527], ["N", 0.3333, 0.6667, 0.527], ["N", 0.3333, 0.1667, 0.527], ["N", 0.5, 0.5, 0.527], ["N", 0.6667, 0.8333, 0.527], ["N", 0.5, 0.0, 0.527], ["N", 0.6667, 0.3333, 0.527], ["N", 0.8333, 0.6667, 0.527], ["N", 0.8333, 0.1667, 0.527], ["Ga", 0.0, 0.5, 0.4855], ["Ga", 0.1667, 0.8333, 0.4855], ["Ga", 0.0, 0.0, 0.4855], ["Ga", 0.1667, 0.3333, 0.4855], ["Ga", 0.3333, 0.6667, 0.4855], ["Ga", 0.3333, 0.1667, 0.4855], ["Ga", 0.5, 0.5, 0.4855], ["Ga", 0.6667, 0.8333, 0.4855], ["Ga", 0.5, 0.0, 0.4855], ["Ga", 0.6667, 0.3333, 0.4855], ["Ga", 0.8333, 0.6667, 0.4855], ["Ga", 0.8333, 0.1667, 0.4855], ["N", 0.1667, 0.6667, 0.4719], ["N", 0.3333, 1.0, 0.4719], ["N", 0.1667, 0.1667, 0.4719], ["N", 0.3333, 0.5, 0.4719], ["N", 0.5, 0.8333, 0.4719], ["N", 0.5, 0.3333, 0.4719], ["N", 0.6667, 0.6667, 0.4719], ["N", 0.8333, 1.0, 0.4719], ["N", 0.6667, 0.1667, 0.4719], ["N", 0.8333, 0.5, 0.4719], ["N", 0.0, 0.8333, 0.4719], ["N", 1.0, 0.3333, 0.4719], ["Ga", 0.1667, 0.6667, 0.4303], ["Ga", 0.3333, 1.0, 0.4303], ["Ga", 0.1667, 0.1667, 0.4303], ["Ga", 0.3333, 0.5, 0.4303], ["Ga", 0.5, 0.8333, 0.4303], ["Ga", 0.5, 0.3333, 0.4303], ["Ga", 0.6667, 0.6667, 0.4303], ["Ga", 0.8333, 1.0, 0.4303], ["Ga", 0.6667, 0.1667, 0.4303], ["Ga", 0.8333, 0.5, 0.4303], ["Ga", 0.0, 0.8333, 0.4303], ["Ga", 1.0, 0.3333, 0.4303], ["N", 0.0, 0.5, 0.4167], ["N", 0.1667, 0.8333, 0.4167], ["N", 0.0, 0.0, 0.4167], ["N", 0.1667, 0.3333, 0.4167], ["N", 0.3333, 0.6667, 0.4167], ["N", 0.3333, 0.1667, 0.4167], ["N", 0.5, 0.5, 0.4167], ["N", 0.6667, 0.8333, 0.4167], ["N", 0.5, 0.0, 0.4167], ["N", 0.6667, 0.3333, 0.4167], ["N", 0.8333, 0.6667, 0.4167], ["N", 0.8333, 0.1667, 0.4167], ["Ga", 0.0, 0.5, 0.3752], ["Ga", 0.1667, 0.8333, 0.3752], ["Ga", 0.0, 0.0, 0.3752], ["Ga", 0.1667, 0.3333, 0.3752], ["Ga", 0.3333, 0.6667, 0.3752], ["Ga", 0.3333, 0.1667, 0.3752], ["Ga", 0.5, 0.5, 0.3752], ["Ga", 0.6667, 0.8333, 0.3752], ["Ga", 0.5, 0.0, 0.3752], ["Ga", 0.6667, 0.3333, 0.3752], ["Ga", 0.8333, 0.6667, 0.3752], ["Ga", 0.8333, 0.1667, 0.3752], ["N", 0.1667, 0.6667, 0.3616], ["N", 0.3333, 1.0, 0.3616], ["N", 0.1667, 0.1667, 0.3616], ["N", 0.3333, 0.5, 0.3616], ["N", 0.5, 0.8333, 0.3616], ["N", 0.5, 0.3333, 0.3616], ["N", 0.6667, 0.6667, 0.3616], ["N", 0.8333, 1.0, 0.3616], ["N", 0.6667, 0.1667, 0.3616], ["N", 0.8333, 0.5, 0.3616], ["N", 0.0, 0.8333, 0.3616], ["N", 1.0, 0.3333, 0.3616], ["H", 0.3333, 1.0, 0.3399], ["H", 0.1667, 0.1667, 0.3399], ["H", 0.3333, 0.5, 0.3399], ["H", 0.5, 0.8333, 0.3399], ["H", 0.6667, 0.6667, 0.3399], ["H", 0.6667, 0.1667, 0.3399], ["H", 0.8333, 0.5, 0.3399], ["H", 0.0, 0.8333, 0.3399], ["H", 1.0, 0.3333, 0.3399], ["Ga", 0.0002, 0.5073, 0.0003], ["Ga", 0.1647, 0.8352, 0.9988], ["Ga", 0.9995, 0.0016, 0.0023], ["Ga", 0.1681, 0.3366, 0.0016], ["Ga", 0.3287, 0.666, 0.0001], ["Ga", 0.3368, 0.1715, 0.9986], ["Ga", 0.5055, 0.5058, 0.0006], ["Ga", 0.6587, 0.836, 0.9988], ["Ga", 0.5025, 0.0005, 0.0016], ["Ga", 0.6744, 0.3374, 0.9975], ["Ga", 0.8257, 0.6706, 0.9995], ["Ga", 0.837, 0.1702, 0.9999], ["N", 0.1664, 0.672, 0.0142], ["N", 0.3347, 0.004, 0.0124], ["N", 0.1691, 0.1687, 0.0135], ["N", 0.3353, 0.4987, 0.0136], ["N", 0.4944, 0.8324, 0.0146], ["N", 0.5045, 0.3362, 0.0122], ["N", 0.6629, 0.6734, 0.0145], ["N", 0.8319, 0.0011, 0.0135], ["N", 0.6711, 0.1695, 0.0132], ["N", 0.8315, 0.5048, 0.0135], ["N", 0.997, 0.8349, 0.0137], ["N", 0.0025, 0.3386, 0.0137], ["Ga", 0.1667, 0.6676, 0.055], ["Ga", 0.333, 0.0001, 0.0545], ["Ga", 0.1677, 0.167, 0.0553], ["Ga", 0.3341, 0.5002, 0.0552], ["Ga", 0.4994, 0.8328, 0.0554], ["Ga", 0.5012, 0.3337, 0.0543], ["Ga", 0.6665, 0.668, 0.0553], ["Ga", 0.8322, 0.9996, 0.0551], ["Ga", 0.6677, 0.1678, 0.0549], ["Ga", 0.8326, 0.5004, 0.0546], ["Ga", 0.9993, 0.8326, 0.055], ["Ga", 0.0001, 0.3344, 0.0552], ["N", 0.0, 0.5, 0.0687], ["N", 0.1667, 0.8333, 0.0687], ["N", 0.0, 0.0, 0.0687], ["N", 0.1667, 0.3333, 0.0687], ["N", 0.3333, 0.6667, 0.0687], ["N", 0.3333, 0.1667, 0.0687], ["N", 0.5, 0.5, 0.0687], ["N", 0.6667, 0.8333, 0.0687], ["N", 0.5, 0.0, 0.0687], ["N", 0.6667, 0.3333, 0.0687], ["N", 0.8333, 0.6667, 0.0687], ["N", 0.8333, 0.1667, 0.0687], ["Ga", 0.0, 0.5, 0.1103], ["Ga", 0.1667, 0.8333, 0.1103], ["Ga", 0.0, 0.0, 0.1103], ["Ga", 0.1667, 0.3333, 0.1103], ["Ga", 0.3333, 0.6667, 0.1103], ["Ga", 0.3333, 0.1667, 0.1103], ["Ga", 0.5, 0.5, 0.1103], ["Ga", 0.6667, 0.8333, 0.1103], ["Ga", 0.5, 0.0, 0.1103], ["Ga", 0.6667, 0.3333, 0.1103], ["Ga", 0.8333, 0.6667, 0.1103], ["Ga", 0.8333, 0.1667, 0.1103], ["N", 0.1667, 0.6667, 0.1239], ["N", 0.3333, 1.0, 0.1239], ["N", 0.1667, 0.1667, 0.1239], ["N", 0.3333, 0.5, 0.1239], ["N", 0.5, 0.8333, 0.1239], ["N", 0.5, 0.3333, 0.1239], ["N", 0.6667, 0.6667, 0.1239], ["N", 0.8333, 1.0, 0.1239], ["N", 0.6667, 0.1667, 0.1239], ["N", 0.8333, 0.5, 0.1239], ["N", 0.0, 0.8333, 0.1239], ["N", 1.0, 0.3333, 0.1239], ["Ga", 0.1667, 0.6667, 0.1654], ["Ga", 0.3333, 1.0, 0.1654], ["Ga", 0.1667, 0.1667, 0.1654], ["Ga", 0.3333, 0.5, 0.1654], ["Ga", 0.5, 0.8333, 0.1654], ["Ga", 0.5, 0.3333, 0.1654], ["Ga", 0.6667, 0.6667, 0.1654], ["Ga", 0.8333, 1.0, 0.1654], ["Ga", 0.6667, 0.1667, 0.1654], ["Ga", 0.8333, 0.5, 0.1654], ["Ga", 0.0, 0.8333, 0.1654], ["Ga", 1.0, 0.3333, 0.1654], ["N", 0.0, 0.5, 0.179], ["N", 0.1667, 0.8333, 0.179], ["N", 0.0, 0.0, 0.179], ["N", 0.1667, 0.3333, 0.179], ["N", 0.3333, 0.6667, 0.179], ["N", 0.3333, 0.1667, 0.179], ["N", 0.5, 0.5, 0.179], ["N", 0.6667, 0.8333, 0.179], ["N", 0.5, 0.0, 0.179], ["N", 0.6667, 0.3333, 0.179], ["N", 0.8333, 0.6667, 0.179], ["N", 0.8333, 0.1667, 0.179], ["Ga", 0.0, 0.5, 0.2206], ["Ga", 0.1667, 0.8333, 0.2206], ["Ga", 0.0, 0.0, 0.2206], ["Ga", 0.1667, 0.3333, 0.2206], ["Ga", 0.3333, 0.6667, 0.2206], ["Ga", 0.3333, 0.1667, 0.2206], ["Ga", 0.5, 0.5, 0.2206], ["Ga", 0.6667, 0.8333, 0.2206], ["Ga", 0.5, 0.0, 0.2206], ["Ga", 0.6667, 0.3333, 0.2206], ["Ga", 0.8333, 0.6667, 0.2206], ["Ga", 0.8333, 0.1667, 0.2206], ["N", 0.1667, 0.6667, 0.2342], ["N", 0.3333, 1.0, 0.2342], ["N", 0.1667, 0.1667, 0.2342], ["N", 0.3333, 0.5, 0.2342], ["N", 0.5, 0.8333, 0.2342], ["N", 0.5, 0.3333, 0.2342], ["N", 0.6667, 0.6667, 0.2342], ["N", 0.8333, 1.0, 0.2342], ["N", 0.6667, 0.1667, 0.2342], ["N", 0.8333, 0.5, 0.2342], ["N", 0.0, 0.8333, 0.2342], ["N", 1.0, 0.3333, 0.2342], ["H", 0.3333, 1.0, 0.2558], ["H", 0.1667, 0.1667, 0.2558], ["H", 0.3333, 0.5, 0.2558], ["H", 0.5, 0.8333, 0.2558], ["H", 0.6667, 0.6667, 0.2558], ["H", 0.6667, 0.1667, 0.2558], ["H", 0.8333, 0.5, 0.2558], ["H", 0.0, 0.8333, 0.2558], ["H", 1.0, 0.3333, 0.2558], ["O", 0.3084, 0.1095, 0.6339], ["O", 0.4958, 0.1698, 0.6872], ["O", 0.1643, 0.2035, 0.7463], ["B", 0.9032, 0.3378, 0.8416], ["Mg", 0.8096, 0.2227, 0.7488], ["O", 0.0009, 0.5193, 0.9619], ["Mg", 0.6375, 0.0214, 0.836], ["Mg", 0.8288, 0.9912, 0.6524], ["Mg", 0.67, 0.6704, 0.6542], ["O", 0.8062, 0.8764, 0.7287], ["B", 0.9906, 0.9247, 0.8908], ["O", 0.164, 0.3279, 0.6329], ["Mg", 0.8652, 0.7737, 0.7584], ["O", 0.8975, 0.18, 0.7808], ["Mg", 0.1578, 0.08, 0.7166], ["O", 0.644, 0.4561, 0.8069], ["B", 0.7629, 0.5711, 0.8984], ["O", 0.1627, 0.6433, 0.7286], ["Mg", 0.8565, 0.3902, 0.9344], ["O", 0.3243, 0.4987, 0.9143], ["N", 0.5615, 0.9695, 0.8774], ["O", 0.756, 0.9303, 0.8422], ["Mg", 0.053, 0.5778, 0.8316], ["Mg", 0.4951, 0.83, 0.6515], ["O", 0.1134, 0.9592, 0.9036], ["Mg", 0.3414, 0.0542, 0.763], ["O", 0.0425, 0.3847, 0.8461], ["O", 0.6769, 0.3337, 0.637], ["Mg", 0.5003, 0.5121, 0.8149], ["O", 0.762, 0.2873, 0.7851], ["O", 0.339, 0.4664, 0.851], ["O", 0.4245, 0.7103, 0.7542], ["O", 0.4954, 0.0613, 0.8177], ["O", 0.5151, 0.0034, 0.6356], ["O", 0.9783, 0.7022, 0.8253], ["Mg", 0.9474, 0.0034, 0.8292], ["O", 0.7503, 0.3646, 0.7282], ["B", 0.8656, 0.2285, 0.6946], ["Mg", 0.0085, 0.3453, 0.6476], ["Mg", 0.2936, 0.2719, 0.8503], ["N", 0.8826, 0.5662, 0.9071], ["O", 0.8664, 0.8896, 0.9041], ["O", 0.6547, 0.553, 0.9186], ["O", 0.2509, 0.9005, 0.8294], ["O", 0.9818, 0.906, 0.8614], ["O", 0.0042, 0.5069, 0.6326], ["Mg", 0.1803, 0.6892, 0.7697], ["N", 0.5005, 0.1522, 0.9008], ["B", 0.4528, 0.2367, 0.8859], ["O", 0.6618, 0.8314, 0.6346], ["O", 0.8708, 0.3326, 0.6773], ["Mg", 0.1019, 0.8163, 0.8582], ["Mg", 0.1726, 0.1694, 0.649], ["B", 0.6675, 0.5797, 0.9476], ["O", 0.1445, 0.2984, 0.9594], ["B", 0.5404, 0.8543, 0.8953], ["O", 0.7768, 0.0905, 0.6871], ["Mg", 0.3171, 0.4944, 0.6532], ["O", 0.6829, 0.3183, 0.9589], ["Mg", 0.17, 0.0105, 0.942], ["Mg", 0.1597, 0.6606, 0.6536], ["O", 0.3445, 0.8975, 0.7834], ["B", 0.2338, 0.1715, 0.8056], ["O", 0.7039, 0.4854, 0.6903], ["B", 0.3864, 0.5731, 0.7578], ["Mg", 0.5364, 0.258, 0.8193], ["O", 0.0957, 0.644, 0.8738], ["O", 0.1846, 0.8498, 0.6327], ["O", 0.597, 0.8733, 0.8056], ["Mg", 0.7891, 0.5613, 0.8348], ["Mg", 0.0261, 0.105, 0.7767], ["B", 0.8695, 0.8643, 0.7051], ["Mg", 0.1792, 0.4741, 0.8794], ["Mg", 0.566, 0.1882, 0.7267], ["Mg", 0.6881, 0.4085, 0.7697], ["O", 0.8936, 0.1813, 0.9612], ["Mg", 0.0719, 0.8571, 0.7984], ["O", 0.1988, 0.2147, 0.6875], ["B", 0.6634, 0.8266, 0.8229], ["O", 0.1342, 0.843, 0.961], ["Mg", 0.9794, 0.8128, 0.661], ["B", 0.0005, 0.5498, 0.8943], ["Mg", 0.5192, 0.8973, 0.7716], ["O", 0.4866, 0.8566, 0.9226], ["O", 0.8346, 0.6628, 0.6364], ["Mg", 0.3469, 0.3514, 0.9367], ["Mg", 0.3587, 0.3308, 0.7614], ["N", 0.129, 0.1879, 0.8196], ["O", 0.5629, 0.7457, 0.8901], ["Mg", 0.0888, 0.7675, 0.7191], ["O", 0.5227, 0.002, 0.9617], ["O", 0.8216, 0.2042, 0.8275], ["Mg", 0.0265, 0.4955, 0.7039], ["N", 0.6342, 0.8464, 0.959], ["B", 0.5558, 0.9084, 0.949], ["O", 0.0081, 0.8903, 0.7051], ["B", 0.0123, 0.1749, 0.9588], ["Mg", 0.8168, 0.8671, 0.9433], ["Mg", 0.1878, 0.4163, 0.8156], ["Mg", 0.3358, 0.6544, 0.7135], ["O", 0.3265, 0.6686, 0.635], ["O", 0.2098, 0.0605, 0.7884], ["O", 0.1821, 0.4921, 0.6822], ["O", 0.0026, 0.9931, 0.637], ["Mg", 0.4616, 0.6638, 0.9373], ["O", 0.9223, 0.9093, 0.7909], ["Mg", 0.7451, 0.7877, 0.8694], ["B", 0.368, 0.0586, 0.6936], ["O", 0.3413, 0.1768, 0.9582], ["B", 0.272, 0.9795, 0.6448], ["O", 0.7543, 0.573, 0.74], ["O", 0.3722, 0.2812, 0.8074], ["O", 0.8454, 0.1637, 0.6334], ["O", 0.5286, 0.5178, 0.9598], ["B", 0.8292, 0.2264, 0.7976], ["N", 0.0247, 0.4464, 0.9069], ["O", 0.3119, 0.6289, 0.963], ["O", 0.7185, 0.5909, 0.8722], ["O", 0.9535, 0.2753, 0.7178], ["O", 0.6406, 0.6965, 0.828], ["O", 0.0072, 0.0431, 0.9599], ["N", 0.7992, 0.6762, 0.9599], ["O", 0.8077, 0.8311, 0.6788], ["B", 0.737, 0.4806, 0.7185], ["O", 0.3863, 0.5047, 0.7823], ["O", 0.0173, 0.6567, 0.6811], ["O", 0.4608, 0.2515, 0.8572], ["O", 0.3136, 0.0272, 0.7208], ["N", 0.4934, 0.4885, 0.6422], ["O", 0.4889, 0.2539, 0.7565], ["B", 0.362, 0.9511, 0.8121], ["O", 0.3922, 0.3044, 0.8993], ["O", 0.1489, 0.5572, 0.7994], ["Mg", 0.6546, 0.9244, 0.7137], ["Mg", 0.511, 0.1653, 0.9439], ["O", 0.2798, 0.964, 0.6737], ["O", 0.492, 0.7952, 0.6913], ["Mg", 0.846, 0.504, 0.6573], ["Mg", 0.5436, 0.3539, 0.6632], ["O", 0.6214, 0.0477, 0.7408], ["Mg", 0.9784, 0.6753, 0.9442], ["Mg", 0.1548, 0.4931, 0.9404], ["Mg", 0.4731, 0.5249, 0.885], ["O", 0.0555, 0.7821, 0.7596], ["Mg", 0.6807, 0.1682, 0.653], ["B", 0.5274, 0.0595, 0.8886], ["O", 0.8482, 0.4205, 0.8441], ["Mg", 0.1706, 0.3338, 0.7144], ["O", 0.3415, 0.4891, 0.7334]]}, "definitions": "The barrier for holes is the channel's valence edge less the insulator's, and that for electrons is the insulator's conduction edge less the channel's. By our own rule, the glass's valence edge passes over one filled level for every 20 anions, which in oxides usually puts it 0.2 to 0.7 eV under the highest, and with nitrogen can put it further. Its conduction edge passes over up to as many empty levels that are spread over fewer than ten atoms.", "run_times": ["r²SCAN and HSE06 on the channel's crystal (4 atoms): 11 s on 16 vCPUs (Intel Xeon).", "melt, quench and vibrations of the glass with PET-MAD, 6 runs (134 atoms): 1,848 to 1,910 s each on 4 vCPUs (AMD EPYC).", "r²SCAN relaxation of the glass in the DFT code, 6 runs (134 atoms): 339 to 821 s each on 16 vCPUs (Intel Xeon).", "levels of the glass in the DFT code, once with HSE06 and twice with dielectric-dependent PBE0, 6 runs (134 atoms): 324 to 904 s each on 16 vCPUs (AMD EPYC, Intel Xeon).", "melt and quench of the insulator on the channel with PET-MAD, 10 runs (317 atoms): 910 to 1,846 s each on 16 vCPUs (AMD EPYC, Intel Xeon).", "r²SCAN relaxation of the stack in the DFT code, 10 runs (407 atoms): 368 to 1,564 s each on 16 vCPUs (Intel Xeon)."]}